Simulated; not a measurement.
{"formula": "HfCoPtIn", "space_group": "F-43m", "property": "relaxed structure and formation energy", "method": {"name": "r²SCAN", "program": "dft", "known_error": "On magnetic metals in our tests, it missed measured formation enthalpies by 0.08 eV per atom and volumes by 2% on average. Its competing phases and elements may have used any of our builds. Put on one zero, their energies agreed within 0.13 meV per atom in nine of ten, but about one magnetic run in fifty ended in another state."}, "notes": ["A learned potential took the relaxation's first steps, and DFT finished it. No distortion of lower symmetry was looked for, except any that an order of spins or orbitals brings, so the crystal may be unstable against one.", "The values with spin–orbit coupling rest on a further run, with no atom moved and the spins started along c. All the others leave it out.", "The hull is built from a list of measured and predicted phases of these elements, in the same method. Most of those were relaxed by a learned potential and then loosely by DFT, which in a few left the potential's cell as it was.", "In our tests the cohesive energies of 22 transition metals missed by 0.4 eV per atom on average, and a compound carries its elements' errors in proportion.", "The states at the Fermi level are averaged over about 0.1 eV.", "Our list of phases has no other structure of this formula, so none was compared.", "r²SCAN puts the magnetic metals Cr, Fe and Co too low in energy beside many of their compounds, so one that has been made can seem unstable, most of all where that element is among its competing phases. In our tests, the formation energies of CoSb, Co₂P, Zr₂Co, HfCo₂, FeGe, FeSi and Cr₃Si lay about 0.1 to 0.2 eV per atom above measured ones, but those of Pt's alloys with Cr or Fe (CrPt₃, FePt, FePt₃ and Fe₃Pt) lay about as far below.", "r²SCAN can give a metal moments that are too large, or that the real one lacks, and can choose the wrong order."], "caution": "Some of these results are doubtful; see the notes after them.", "values": {"formation_energy_eV_per_atom": -0.648, "energy_above_hull_meV_per_atom": 20, "cohesive_energy_eV_per_atom": 5.44, "band_gap_eV": 0.0, "states_at_fermi_level_per_eV_per_atom": 0.26, "unenhanced_sommerfeld_coefficient_mJ_per_K2_per_mol_of_atoms": 0.62, "density_g_per_cm3": 13.56, "volume_Å3_per_atom": 16.75, "magnetic_order": "antiferromagnetic", "kind_of_order_is_decided_in_this_method": false, "net_moment_μB_per_formula_unit": 0.0, "formation_energy_with_spin_orbit_eV_per_atom": -0.644, "band_gap_with_spin_orbit_eV": 0.0, "states_at_fermi_level_with_spin_orbit_per_eV_per_atom": 0.25, "dimensions_of_bonding": 3, "is_polar": false, "nearest_neighbours_Å": {"Co–In": 2.79, "Hf–Co": 2.79, "Hf–Pt": 2.79}, "neighbours": {"Hf": "4 Co at 2.79 Å, 4 Pt at 2.79 Å and 6 In at 3.22 Å", "Co": "4 Hf at 2.79 Å, 4 In at 2.79 Å and 6 Pt at 3.22 Å", "Pt": "4 Hf at 2.79 Å, 4 In at 2.79 Å and 6 Co at 3.22 Å", "In": "4 Co at 2.79 Å, 4 Pt at 2.79 Å and 6 Hf at 3.22 Å"}, "lowest_mixture_of_other_formulas": [{"formula": "Hf2Pt2In", "space_group": "P4_2/mnm", "share_of_atoms": 0.5, "formation_energy_eV_per_atom": -1.033, "structure_is_by_analogy": true}, {"formula": "Co2HfIn", "space_group": "Fm-3m", "share_of_atoms": 0.2, "formation_energy_eV_per_atom": -0.302, "structure_is_from": "the Materials Project"}, {"formula": "PtIn2", "space_group": "Fm-3m", "share_of_atoms": 0.15, "formation_energy_eV_per_atom": -0.608, "structure_is_from": "the Materials Project"}, {"formula": "Co", "share_of_atoms": 0.15}], "energy_above_that_mixture_meV_per_atom": 20}, "structure": {"cell": {"a": 6.448}, "sites": [["Hf", "4a", 0, 0, 0], ["Co", "4c", 0.25, 0.25, 0.25], ["Pt", "4d", 0.75, 0.75, 0.75], ["In", "4b", 0.5, 0.5, 0.5]], "relaxed_in": "r²SCAN", "before_relaxation": {"source": "a calculated one from the Alexandria database", "space_group": "F-43m", "cell": {"a": 6.468}, "sites": [["Hf", "4a", 0, 0, 0], ["Co", "4c", 0.25, 0.25, 0.25], ["Pt", "4d", 0.75, 0.75, 0.75], ["In", "4b", 0.5, 0.5, 0.5]]}}, "notes_on_the_results": {"notes": ["The formation energy is relative to hcp Hf, ferromagnetic fcc Co (lower in r²SCAN than its usual form), fcc Pt and tetragonal In.", "The magnetic order is undecided, since the lowest states are too close to rank with confidence.", "In its magnetic order, a distortion strains the crystal by up to 1.6%, which is averaged out in the structure that is given.", "It has no gap, as the valence and conduction bands overlap, by at least 0.61 eV.", "With spin–orbit coupling it has no gap, as the valence and conduction bands overlap by at least 0.54 eV. Without it there is none, as they overlap by at least 0.61 eV. The two overlaps come from different k-points, so a change in them needn't all be the coupling's."]}, "run_times": {"relaxation_and_ground_state": ["The learned potential PET-OMat, first guess at the structure, which DFT may not use (4 atoms): 7 s on 4 vCPUs (Intel Xeon).", "r²SCAN single point, 6 runs: from 5 s (4 atoms, 9×9×9 k-mesh, light settings) to 21 s (8 atoms, 432 k-points, spin-polarised, light settings) on 4 vCPUs (AMD EPYC), summing to 61 s.", "r²SCAN single point, 4 runs (spin-polarised): from 14 s (16 atoms, 216 k-points, light settings) to 69 s (16 atoms, 864 k-points) on 16 vCPUs (AMD EPYC), summing to 2.1 min.", "r²SCAN relaxation (4 atoms, 8×8×8 k-mesh, spin-polarised, 4 steps): 12 s on 4 vCPUs (AMD EPYC).", "r²SCAN relaxation, 3 runs (spin-polarised): from 16 s (4 atoms, 3,456 k-points, 4 steps) to 28 s (16 atoms, 147 k-points, 5 steps) on 16 vCPUs (AMD EPYC), summing to 61 s.", "r²SCAN single point with band energies, 3 runs (16 atoms, 864 k-points, spin-polarised): from 68 s (bands at 11 k-points) to 3.3 min (bands at 279 k-points) on 16 vCPUs (AMD EPYC), summing to 5.9 min.", "r²SCAN single point with density of states (16 atoms, 75 k-points, 600-point k-mesh for the density of states, spin-polarised): 44 s on 16 vCPUs (AMD EPYC).", "r²SCAN+SOC single point with density of states (16 atoms, 75 k-points, 600-point k-mesh for the density of states): 73 s on 16 vCPUs (AMD EPYC).", "r²SCAN+SOC single point with band energies (16 atoms, 75 k-points, bands at 10 k-points): 37 s on 16 vCPUs (AMD EPYC).", "Together these used 3.2 vCPU-hours."]}}